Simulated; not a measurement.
{"formula": "Y3AgIn", "space_group": "Cmcm", "property": "relaxed structure and formation energy", "method": {"name": "r²SCAN", "program": "dft", "known_error": "On alloys and other crystals with few anions or none in our tests, it missed measured formation enthalpies by 0.05 eV per atom and volumes by 1.5% on average. Its competing phases and elements may have used any of our builds. Put on one zero, their energies agreed within 0.13 meV per atom in nine of ten, but about one magnetic run in fifty ended in another state."}, "notes": ["A learned potential took the relaxation's first steps, and DFT finished it. No distortion of lower symmetry was looked for, except any that an order of spins or orbitals brings, so the crystal may be unstable against one.", "The hull is built from a list of measured and predicted phases of these elements, in the same method. Most of those were relaxed by a learned potential and then loosely by DFT, which in a few left the potential's cell as it was.", "In our tests the cohesive energies of 22 transition metals missed by 0.4 eV per atom on average, and a compound carries its elements' errors in proportion.", "The states at the Fermi level are averaged over about 0.1 eV.", "A label such as Y1 counts that element's sites, in the structure's order.", "The formation energy is relative to hcp Y (ferromagnetic in r²SCAN, unlike the real metal; the moments lower that metal by about 40 meV per Y atom), fcc Ag and tetragonal In.", "Our list of phases has no other structure of this formula, so none was compared.", "r²SCAN can give a metal moments that are too large, or that the real one lacks, and can choose the wrong order."], "caution": "Some of these results are doubtful; see the notes after them.", "structure": {"cell": {"a": 5.309, "b": 19.225, "c": 5.304}, "sites": [["Y", "4c", 0, 0.061, 0.25], ["Y", "4c", 0, 0.2492, 0.25], ["Y", "4c", 0, 0.437, 0.25], ["Ag", "4c", 0, 0.6505, 0.25], ["In", "4c", 0, 0.8461, 0.25]], "relaxed_in": "r²SCAN", "before_relaxation": {"source": "a calculated one from the Alexandria database", "space_group": "Cmcm", "cell": {"a": 5.144, "b": 20.695, "c": 5.143}, "sites": [["Y", "4c", 0, 0.0624, 0.25], ["Y", "4c", 0, 0.2497, 0.25], ["Y", "4c", 0, 0.4366, 0.25], ["Ag", "4c", 0, 0.6595, 0.25], ["In", "4c", 0, 0.8428, 0.25]]}}, "values": {"formation_energy_eV_per_atom": -0.384, "energy_above_hull_meV_per_atom": 42, "cohesive_energy_eV_per_atom": 3.91, "band_gap_eV": 0.0, "states_at_fermi_level_per_eV_per_atom": 0.58, "unenhanced_sommerfeld_coefficient_mJ_per_K2_per_mol_of_atoms": 1.38, "density_g_per_cm3": 6.0, "volume_Å3_per_atom": 27.07, "magnetic_order": "antiferromagnetic", "kind_of_order_is_decided_in_this_method": false, "net_moment_μB_per_formula_unit": 0.0, "dimensions_of_bonding": 3, "is_polar": false, "nearest_neighbours_Å": {"Y–Ag": 3.14, "Y–In": 3.18}, "neighbours": {"Y1": "2 Ag at 3.16 Å, 2 In at 3.20 Å and 9 Y at 3.54 to 3.75 Å", "Y2": "4 In (2 at 3.22 and 2 at 3.24 Å), 4 Ag (2 at 3.26 and 2 at 3.28 Å) and 6 Y (1 at 3.61, 1 at 3.62 and 4 at 3.75 Å)", "Y3": "2 Ag at 3.14 Å, 2 In at 3.18 Å and 9 Y at 3.57 to 3.75 Å", "Ag": "8 Y at 3.14 to 3.28 Å and 5 In (4 at 3.75 and 1 at 3.76 Å)", "In": "8 Y at 3.18 to 3.24 Å and 5 Ag (4 at 3.75 and 1 at 3.76 Å)"}, "lowest_mixture_of_other_formulas": [{"formula": "Y8AgIn3", "space_group": "P6_3mc", "share_of_atoms": 0.48, "formation_energy_eV_per_atom": -0.426, "structure_is_by_analogy": true}, {"formula": "YAg", "space_group": "Pm-3m", "share_of_atoms": 0.32, "formation_energy_eV_per_atom": -0.323, "structure_is_from": "the Materials Project"}, {"formula": "Y3In2", "space_group": "I4/mcm", "share_of_atoms": 0.2, "formation_energy_eV_per_atom": -0.592, "structure_is_by_analogy": true}], "energy_above_that_mixture_meV_per_atom": 42}, "notes_on_the_results": {"notes": ["The magnetic order is undecided, since the lowest states are too close to rank with confidence."]}, "run_times": {"relaxation_and_ground_state": ["The learned potential PET-MAD, first guess at the structure, which DFT may not use (10 atoms): 11 s on 4 vCPUs (AMD EPYC).", "r²SCAN single point, 8 runs (10 atoms): from 12 s (128 k-points, light settings) to 62 s (128 k-points, spin-polarised, light settings) on 4 vCPUs (AMD EPYC), summing to 4.1 min.", "r²SCAN single point, 15 runs (spin-polarised): from 11 s (10 atoms, 192 k-points, light settings) to 43 s (20 atoms, 80 k-points, light settings) on 16 vCPUs (AMD EPYC), summing to 7.0 min.", "r²SCAN relaxation, 2 runs (spin-polarised): 23 s (10 atoms, 144 k-points, 6 steps) and 31 s (20 atoms, 72 k-points, 5 steps) on 16 vCPUs (AMD EPYC).", "r²SCAN single point, 4 runs (10 atoms, 128 k-points, spin-polarised, light settings): 1.7 to 3.6 min each on 4 vCPUs (AMD EPYC), summing to 10 min.", "r²SCAN single point, 3 runs (20 atoms, 64 k-points, spin-polarised, light settings): 42 s to 3.4 min each on 16 vCPUs (AMD EPYC), summing to 5.3 min.", "r²SCAN single point with band energies (20 atoms, 168 k-points, bands at 118 k-points, spin-polarised): 75 s on 16 vCPUs (AMD EPYC).", "Together these used 4.8 vCPU-hours."]}}